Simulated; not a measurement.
{"formula": "Ni5Al", "space_group": "Cmmm", "property": "Bader charges", "method": {"name": "r²SCAN, with Bader's analysis of the density", "program": "our DFT code", "known_error": "In our tests on over 100 crystals, our DFT code's and VASP's mean charges of an element differed by 0.01 e in the median, and by about 0.3 e at most, in perchlorates, where our DFT code's match a calculation with all the electrons."}, "notes": ["Sites are numbered by element in the order of the structure's list, and are given only where an element's atoms differ by 0.05 e or more.", "A Bader charge is not an oxidation state: in a salt it's usually smaller, and in an alloy it also counts how the atoms share the space.", "Our own script averages the atoms' charges, and gives any maximum of the density on a bond between two like atoms of a non-metal or metalloid to those atoms.", "Electrons between the atoms, as in an electride, count as an atom's unless the density has a maximum there.", "The remaining notes are on the crystal's structure and ground state.", "r²SCAN can give a metal moments that are too large, or that the real one lacks, and can choose the wrong order."], "caution": "The crystal's structure or ground state is in some doubt; see the notes after the results.", "values": {"mean_charges_e": {"Ni": -0.41, "Al": 2.07}, "charges_of_unlike_sites_e": {"Ni1": -0.65, "Ni2": -0.36, "Ni3": -0.36}, "mean_basin_volumes_Å3": {"Ni": 12.0, "Al": 4.8}}, "structure": {"cell": {"a": 3.527, "b": 10.493, "c": 3.506}, "sites": [["Ni", "2a", 0, 0, 0], ["Ni", "4i", 0, 0.3309, 0], ["Ni", "4j", 0, 0.1672, 0.5], ["Al", "2c", 0.5, 0, 0.5]], "relaxed_in": "r²SCAN", "starting_structure": "a calculated one from the Alexandria database"}, "ground_state": {"method": "r²SCAN", "program": "our DFT code", "energy_above_hull_meV_per_atom": 17, "magnetic_order": "ferromagnetic"}, "notes_on_the_results": {"notes": ["The remaining notes are on the crystal's structure and ground state.", "Learned potentials relaxed some other structures of this formula and put them higher, and DFT didn't calculate them, so one may still be lower."]}, "run_times": {"this_property": ["Our DFT code, r²SCAN single point with Bader charges (6 atoms, 1,344 k-points, spin-polarised): 66 s on 4 vCPUs (AMD EPYC)."]}}